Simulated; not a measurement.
{"formula": "AgBiF4", "space_group": "P4/mmm", "property": "point defect", "of": {"defect": "Zr on Bi's site"}, "method": {"name": "HSE06 supercell at one k-point, with the atoms held where r²SCAN left them after a search in PBEsol, and corrected for its size", "program": "VASP 6.6.1, with our DFT code for the band gap and the permittivities, and pydefect 0.10.1 for the correction"}, "notes": ["Charges from +1 to −1 were calculated, in a supercell of 48 atoms whose images lie 9.8 Å apart. There, at one mean-value k-point, away from Γ, VASP relaxed nine defect structures with PBEsol, and then, with r²SCAN, the best at each charge that the defect held. A relaxation stops, often at its first step in the second functional, once it is predicted to gain under 4 meV more in the first or 8 meV in the second, and that gain is counted. One that runs out of steps may have up to 50 meV left. The size correction (after Kumagai and Oba) uses a static permittivity of 9 to 75 by axis.", "Only the nearest neighbours are listed, so longer bonds may be left out.", "A shallow level's depth isn't the hybrid's own, since the model takes its mass and permittivity from the study in r²SCAN. In such a compound of Bi, HSE06's gap may be too wide as well as too narrow, and the levels' depths err with it.", "The remaining notes are on the crystal's structure and ground state.", "r²SCAN puts Cu's and Ag's filled d levels too high, so such a compound's gap is typically 1 to 2 eV too narrow, and can close.", "With spin–orbit coupling a gap in r²SCAN is usually too narrow, so it needn't be nearer the real one than the gap without."], "caution": "Some of these results are doubtful; see the notes after them.", "values": {"host_band_gap_eV": 3.81, "stable_charges": [1, 0], "transition_levels": [{"charges": "+1/0", "above_valence_band_eV": 3.81, "below_conduction_band_eV": 0.0, "kind": "shallow donor"}]}, "structure": {"cell": {"a": 3.957, "c": 5.816}, "sites": [["Ag", "1a", 0, 0, 0], ["Bi", "1d", 0.5, 0.5, 0.5], ["F", "4i", 0, 0.5, 0.2734]], "relaxed_in": "r²SCAN", "starting_structure": "a calculated one, made by putting other elements into a structure from the Materials Project or the Crystallography Open Database and relaxing it with the learned potential PET-OMat"}, "ground_state": {"method": "r²SCAN", "program": "our DFT code", "energy_above_hull_meV_per_atom": 19, "magnetic_order": "none"}, "notes_on_the_results": {"notes": ["VASP then ran HSE06 on two of the defect's structures and on the perfect cell, with the atoms held. Those are the states that were stable in r²SCAN or might become so, with any other spin that lay lowest in PBEsol but that neither of the two could hold, and the hybrid hasn't tested any other charge. The valence-band top is the perfect cell's highest level, moved by r²SCAN's step from its k-point to the true top, and the gap of 3.8 eV is HSE06's by our DFT code. These values leave out spin–orbit coupling, which narrows the ground state's gap by 0.49 eV.", "As the Fermi level rises through the gap, the defect's charge goes from +1 to 0. (+1/0) is shallow: no deeper state of its electron was found, and a hydrogen-like model with a calculated band mass of 0.51 free-electron masses binds it by under 0.01 eV. No negative state was found to be stable in the gap.", "Counting from the valence-band top, the study from r²SCAN's energies, in the same gap, has (+1/0) shallow, under 0.01 eV from the conduction-band bottom by a hydrogen-like model.", "At a charge of +1, it has 8 F at 2.16 Å, where Bi had 8 F at 2.38 Å.", "In HSE06 some of the charge is in a band at a charge of 0, so that state is left out.", "Where Zr has a partly filled d or f shell, its levels are less sure, since its structures and spins come from semilocal functionals, and a hybrid too can misplace such a shell. At a charge of −1 the extra electrons spread widely from each of the search's usual starting structures that settled in PBEsol, whose conduction band lies too low. So three distorted starting structures were relaxed again at a k-point where that band lies 0.80 eV higher. None gave a settled structure with those electrons localised in the gap. A DX centre isn't ruled out.", "These further numbers aren't settled. A state at a charge of 0 isn't counted, since some of the charge is in a band. If it is counted, then by HSE06's own states, at +1 and 0, (+1/0) lies 0.25 eV below the conduction-band bottom. The energy of so spread an electron depends on the cell. At its one k-point, the perfect crystal's lowest empty level lies 0.18 eV above the conduction-band bottom, and the electron gains up to 0.18 eV by exchange with itself."], "on_the_method": {"known_error": "Twenty donors' levels were 0.13 eV from measured ones on average, but the eight deeper than 0.1 eV were 0.3 off and the worst 1.2."}}, "run_times": {"this_property": ["Our DFT code, r²SCAN single point, 2 runs (6 atoms): 4 s (96 k-points) and 6 s (392 k-points) on 4 vCPUs (AMD EPYC).", "Our DFT code, HSE06 single point with band energies (6 atoms, 108 k-points, bands at 2 k-points): 16 s on 16 vCPUs (Intel Xeon).", "Our DFT code, r²SCAN single point with band energies (6 atoms, 216 k-points, bands at 4 k-points): 4 s on 4 vCPUs (AMD EPYC).", "Our DFT code, r²SCAN DFPT Γ-point phonons, permittivity and Born charges with their ground state (6 atoms, 150 k-points, further k-points of its own for the field's response): 51 s on 4 vCPUs (Intel Xeon).", "pydefect, finite-size charge corrections, 12 runs: 2 to 5 s each on 4 vCPUs, summing to 33 s.", "Its runs, timed or not, include those on the perfect crystal, and the semilocal search for the defect's structures."]}}